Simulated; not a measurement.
{"formula": "Ti2GaN", "space_group": "P6_3/mmc", "property": "relaxed structure and ground state", "method": {"name": "rVV10", "program": "VASP 6.6.1", "in_general": "The crystal is relaxed with density functional theory in VASP, a plane-wave PAW code, using rVV10, a nonlocal van der Waals functional, with spin. DFT starts from a learned potential's guess (PET-MAD or PET-OMat) where that lies near the starting structure, and from the starting structure too where the guess goes far. A few collinear magnetic orders are tried wherever a moment survives, and the relaxation keeps the starting symmetry unless such an order lowers it. All this is at 0 K, for perfectly ordered crystals, without zero-point energy, spin–orbit coupling or a Hubbard U. VASP gives the energies, forces and stresses, and our own optimiser moves the atoms and the cell, with the stress corrected for the finite cutoff."}, "values": {"volume_Å3_per_atom": 13.28, "density_g_per_cm3": 5.61, "formation_energy_eV_per_atom": -1.196, "band_gap_eV": 0.0, "magnetic_order": "none"}, "structure": {"cell": {"a": 3.028, "c": 13.376}, "sites": [["Ti", "4f", "1/3", "2/3", 0.587], ["Ga", "2c", "1/3", "2/3", 0.25], ["N", "2a", 0, 0, 0]], "relaxed_in": "rVV10", "starting_structure": "a calculated one from the Materials Project", "before_relaxation": {"space_group": "P6_3/mmc", "cell": {"a": 3.001, "c": 13.27}, "sites": [["Ti", "4f", "1/3", "2/3", 0.5872], ["Ga", "2c", "1/3", "2/3", 0.25], ["N", "2a", 0, 0, 0]]}}, "notes_on_the_results": {"notes": ["Relaxed Ti₂GaN: space group P6_3/mmc, 8 atoms in the primitive cell, 13.28 Å³ per atom, 5.61 g/cm³", "Neighbours: Ti has 3 N at 2.10 Å, 3 Ga at 2.79 Å and 9 Ti (3 at 2.91 and 6 at 3.03 Å). Ga has 6 Ti at 2.79 Å and 6 Ga at 3.03 Å [anticuboctahedron]. N has 6 Ti at 2.10 Å [NTi₆ octahedron].", "Formation energy: −1.196 eV per atom, from hcp Ti (space group P6_3/mmc), α-Ga (space group Cmce) and N₂ molecules.", "Magnetism: no moments. No lower state came from starting with parallel spins.", "Band gap (rVV10): none, so it is a metal. The density of states at the Fermi level, averaged over about 0.1 eV, is 0.44 per eV per atom."]}, "run_times": {"this_calculation": ["VASP, rVV10 single point, 4 runs (8 atoms): from 37 s (363 k-points, light settings) to 76 s (507 k-points) on 16 vCPUs, summing to 3.6 min.", "The learned potential PET-OMat, finite-difference Hessian to precondition DFT's relaxation, 2 runs (8 atoms): 9 to 12 s each on 4 vCPUs (Intel Xeon).", "VASP, rVV10 relaxation, 2 runs (8 atoms, 3 steps): 2.2 min (300 k-points) and 3.9 min (507 k-points) on 16 vCPUs (AMD EPYC).", "VASP, rVV10 single point with band energies (8 atoms, 507 k-points, bands at 114 k-points): 2.2 min on 16 vCPUs (Intel Xeon).", "Together these used 3.2 vCPU-hours."]}}